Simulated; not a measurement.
{"formula": "Ni3C", "space_group": "Pnma", "property": "plasma frequency and Fermi velocity", "method": {"name": "r²SCAN", "program": "The DFT code and BoltzTraP2 26.3.1", "known_error": "In our tests on 28 metals, its plasma frequencies missed the measured ones by 13% in the median and were mostly too high, most of all in the magnets Fe and FeSn, at 1.7 and 2.6 times the measured."}, "notes": ["BoltzTraP2 interpolated the bands from 616 irreducible k-points. The sums over the Fermi surface are at 300 K, without spin–orbit coupling. The plasma frequency is Drude's, unscreened. All electrons are taken to have one mean free path λ, which isn't calculated. Correlations that make electrons heavier are left out."], "caution": "The crystal's structure or ground state is in some doubt; see the notes after the results.", "values": {"plasma_frequency_eV": 3.17, "rms_fermi_velocity_1e5_m_per_s": 2.49, "resistivity_times_mean_free_path_1e-16_ohm_m2": 13.0, "lowest_plasma_frequency_eV": 2.63, "highest_plasma_frequency_eV": 3.52, "resistivity_times_mean_free_path_along_best_axis_1e-16_ohm_m2": 11.1, "resistivity_times_mean_free_path_along_worst_axis_1e-16_ohm_m2": 18.3}, "structure": {"cell": {"a": 4.888, "b": 6.719, "c": 4.423}, "sites": [["Ni", "4c", 0.0424, 0.25, 0.1644], ["Ni", "8d", 0.1737, 0.0727, 0.6782], ["C", "4c", 0.382, 0.25, 0.9453]], "relaxed_in": "r²SCAN", "starting_structure": "a calculated one from the Alexandria database"}, "ground_state": {"method": "r²SCAN", "program": "dft", "energy_above_hull_meV_per_atom": 111, "magnetic_order": "none"}, "notes_on_the_results": {"notes": ["The plasma frequency is 3.52 eV along b, 3.28 along c and 2.63 along a, with a root mean square of 3.17. On their own k-mesh, these sums have 0.56 states per eV and atom at the Fermi level.", "The resistivity times λ is 11.1 × 10⁻¹⁶ Ω m² along b, 11.6 along c and 18.3 along a, with a harmonic mean of 13.0.", "The remaining notes are on the crystal's structure and ground state.", "Another structure of this formula, one from the Materials Project in space group R-3c, lies 35 meV per atom below the crystal."]}, "run_times": {"this_property": ["r²SCAN single point with band energies, 5 runs (16 atoms, 320 k-points): from 19 s (bands at 240 k-points) to 34 s (bands at 320 k-points) on 16 vCPUs (Intel Xeon), summing to 2.3 min.", "BoltzTraP2, band interpolation and Boltzmann transport, 3 runs (16 atoms): from 4 s (9 bands, 96 irreducible k-points) to 7 s (10 bands, 616 irreducible k-points) on 4 vCPUs (AMD EPYC), summing to 15 s.", "Together these used 38 vCPU-minutes."]}}